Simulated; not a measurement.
{"formula": "KLiPu2O4", "space_group": "Cmcm", "property": "magnetic ground state among collinear orders", "method": {"name": "r²SCAN+U (U = 1 eV on Pu)", "program": "dft", "known_error": "Our tests don't give its error for the magnetic order of a compound of Np or Pu, and it can choose the wrong order, or give one to a crystal that really has none."}, "notes": ["The moments are spins alone, and a site's is that within a sphere whose radius is about 0.4 of its atom's shortest bond.", "A label such as O1 counts that element's sites, in the structure's order.", "The values with spin–orbit coupling rest on a further run, with no atom moved and the spins started along c. All the others leave it out. A small change in an actinide's spin doesn't show that the coupling matters little.", "The moments on plutonium are the spins alone, without the orbital moment, which opposes the spin and is usually as large or larger. The real moments on plutonium, and their order, may be quite different, or they may vanish. With five 5f electrons plutonium's real moment is about 1 μB at most, and with six it is zero, so a larger spin here doesn't mean a larger real moment.", "With spin–orbit coupling a gap in r²SCAN+U is usually too narrow, so it needn't be nearer the real one than the gap without."], "caution": "Some of these results are doubtful; see the notes after them.", "structure": {"cell": {"a": 3.58, "b": 11.907, "c": 11.753}, "sites": [["K", "4c", 0, 0.0989, 0.25], ["Li", "4c", 0, 0.8211, 0.25], ["Pu", "8f", 0, 0.3693, 0.0568], ["O", "4a", 0, 0, 0], ["O", "4c", 0, 0.4061, 0.25], ["O", "8f", 0, 0.2499, 0.6045]], "relaxed_in": "r²SCAN+U (U = 1 eV on Pu)", "starting_structure": "a calculated one from the Alexandria database"}, "values": {"magnetic_order": "ferromagnetic", "kind_of_order_is_decided_in_this_method": true, "net_moment_μB_per_formula_unit": 10.0, "magnetisation_T": 0.93, "site_moments_μB": {"Pu": 4.34, "O1": -0.06, "O2": -0.05, "O3": -0.05}, "with_spin_orbit": {"sizes_of_spin_moments_μB": {"Pu": 4.18}, "net_spin_moment_μB_per_formula_unit": 9.71}, "without_it_on_the_same_k_points": {"sizes_of_spin_moments_μB": {"Pu": 4.34}, "net_spin_moment_μB_per_formula_unit": 10.0}, "list_of_orders": [{"order": "parallel spins", "energy_meV_per_magnetic_atom": 0}, {"order": "spins opposed in none of the Pu–Pu pairs at 3.39 Å, none at 3.60 Å, all at 4.54 Å, none at 4.93 Å and all at 6.62 Å", "energy_meV_per_magnetic_atom": 4.6}, {"order": "spins opposed in none of the Pu–Pu pairs at 3.39 Å, all at 3.60 Å, none at 4.54 Å, none at 4.93 Å and none at 6.62 Å", "energy_meV_per_magnetic_atom": 7.3}, {"order": "spins opposed in all of the Pu–Pu pairs at 3.39 Å, none at 3.60 Å, none at 4.54 Å, all at 4.93 Å and all at 6.62 Å", "energy_meV_per_magnetic_atom": 9.2}, {"order": "spins opposed in all of the Pu–Pu pairs at 3.39 Å, none at 3.60 Å, all at 4.54 Å, all at 4.93 Å and none at 6.62 Å", "energy_meV_per_magnetic_atom": 13.7}]}, "ground_state": {"method": "r²SCAN+U", "program": "dft", "energy_above_hull_meV_per_atom": 10}, "notes_on_the_results": {"notes": ["By their coarse meshes of k-points, the list's energies can be several meV off.", "The pairs that O bridges at over 140° are Pu–O–Pu at 4.54 Å (158°) and 4.93 Å (180°).", "This is the lowest state found from 19 collinear starts. The list's distances and energies, per Pu, are from rougher runs with fewer k-points, on the structure relaxed from parallel spins. With the two compared states relaxed and with the full k-points, the best other state lies 4.5 meV per Pu higher. The list leaves out further states, from +10.1 up.", "An order of the f orbitals shifts atoms by up to 0.04 Å, which is averaged out in the structure that is given. Before that averaging, half of Pu has 6 O at 2.31 to 2.50 Å and half has 6 O at 2.32 to 2.45 Å.", "The electrons with a U may settle in several states, and this is the lowest that a search found in this cell. The orbitals with a U have less symmetry than the starting structure, and the atoms were free to follow."]}}